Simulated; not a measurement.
{"formula": "Ba2PtBi3", "space_group": "Fmmm", "property": "plasma frequency and Fermi velocity", "method": {"name": "r²SCAN+rVV10", "program": "The DFT code and BoltzTraP2 26.3.1", "known_error": "In our tests on 28 metals, its plasma frequencies missed the measured ones by 13% in the median and were mostly too high, most of all in the magnets Fe and FeSn, at 1.7 and 2.6 times the measured."}, "notes": ["BoltzTraP2 interpolated the bands from 251 irreducible k-points. The sums over the Fermi surface are at 300 K, without spin–orbit coupling. The plasma frequency is Drude's, unscreened. All electrons are taken to have one mean free path λ, which isn't calculated. Correlations that make electrons heavier are left out."], "structure": {"cell": {"a": 9.759, "b": 9.839, "c": 17.693}, "sites": [["Ba", "8f", 0.25, 0.25, 0.25], ["Ba", "8h", 0, 0.2444, 0], ["Pt", "8i", 0, 0, 0.1345], ["Bi", "8i", 0, 0, 0.2896], ["Bi", "16n", 0.2376, 0, 0.4093]], "relaxed_in": "r²SCAN+rVV10", "starting_structure": "a calculated one from the Alexandria database"}, "values": {"plasma_frequency_eV": 2.96, "rms_fermi_velocity_1e5_m_per_s": 4.8, "resistivity_times_mean_free_path_1e-16_ohm_m2": 29.7, "lowest_plasma_frequency_eV": 1.42, "highest_plasma_frequency_eV": 4.18, "resistivity_times_mean_free_path_along_best_axis_1e-16_ohm_m2": 16.3, "resistivity_times_mean_free_path_along_worst_axis_1e-16_ohm_m2": 97.5}, "ground_state": {"method": "r²SCAN+rVV10", "program": "dft", "energy_above_hull_meV_per_atom": 98, "magnetic_order": "none"}, "notes_on_the_results": {"notes": ["The plasma frequency is 4.18 eV along c, 2.62 along a and 1.42 along b, with a root mean square of 2.96. On their own k-mesh, these sums have 0.52 states per eV and atom at the Fermi level.", "The resistivity times λ is 16.3 × 10⁻¹⁶ Ω m² along c, 34.1 along a and 97.5 along b, with a harmonic mean of 29.7."]}, "run_times": {"this_property": ["r²SCAN+rVV10 single point with band energies, 5 runs (12 atoms, 128 k-points): from 18 s (bands at 42 k-points) to 61 s (bands at 320 k-points) on 16 vCPUs, summing to 3.3 min.", "BoltzTraP2, band interpolation and Boltzmann transport, 3 runs (12 atoms, 5 bands): from 2 s (42 irreducible k-points) to 3 s (102 irreducible k-points) on 4 vCPUs (AMD EPYC), summing to 7 s.", "Together these used 54 vCPU-minutes."]}}